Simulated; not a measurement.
{"formula": "Ti2CoNiPt2Zn2", "space_group": "P-4m2", "property": "relaxed structure and formation energy", "method": {"name": "r²SCAN", "program": "dft", "known_error": "On magnetic metals in our tests, it missed measured formation enthalpies by 0.08 eV per atom and volumes by 2% on average. Its competing phases and elements may have used any of our builds. Put on one zero, their energies agreed within 0.13 meV per atom in nine of ten, but about one magnetic run in fifty ended in another state."}, "notes": ["A learned potential took the relaxation's first steps, and DFT finished it. No distortion of lower symmetry was looked for, except any that an order of spins or orbitals brings, so the crystal may be unstable against one.", "The values with spin–orbit coupling rest on a further run, with no atom moved and the spins started along c. All the others leave it out.", "The hull is built from a list of measured and predicted phases of these elements, in the same method. Most of those were relaxed by a learned potential and then loosely by DFT, which in a few left the potential's cell as it was.", "In our tests the cohesive energies of 22 transition metals missed by 0.4 eV per atom on average, and a compound carries its elements' errors in proportion.", "The states at the Fermi level are averaged over about 0.1 eV.", "A label such as Pt1 counts that element's sites, in the structure's order.", "Our list of phases has no other structure of this formula, so none was compared.", "r²SCAN puts the magnetic metals Cr, Fe and Co too low in energy beside many of their compounds, so one that has been made can seem unstable, most of all where that element is among its competing phases. In our tests, the formation energies of CoSb, Co₂P, Zr₂Co, HfCo₂, FeGe, FeSi and Cr₃Si lay about 0.1 to 0.2 eV per atom above measured ones, but those of Pt's alloys with Cr or Fe (CrPt₃, FePt, FePt₃ and Fe₃Pt) lay about as far below.", "r²SCAN can give a metal moments that are too large, or that the real one lacks, and can choose the wrong order."], "structure": {"cell": {"a": 4.264, "c": 6.039}, "sites": [["Ti", "2g", 0, 0.5, 0.2504], ["Co", "1a", 0, 0, 0], ["Ni", "1c", 0.5, 0.5, 0.5], ["Pt", "1b", 0.5, 0.5, 0], ["Pt", "1d", 0, 0, 0.5], ["Zn", "2g", 0, 0.5, 0.7501]], "relaxed_in": "r²SCAN", "before_relaxation": {"source": "a calculated one from the Open Quantum Materials Database", "space_group": "P-4m2", "cell": {"a": 4.289, "c": 6.066}, "sites": [["Ti", "2g", 0, 0.5, 0.2494], ["Co", "1a", 0, 0, 0], ["Ni", "1c", 0.5, 0.5, 0.5], ["Pt", "1b", 0.5, 0.5, 0], ["Pt", "1d", 0, 0, 0.5], ["Zn", "2g", 0, 0.5, 0.7496]]}}, "values": {"formation_energy_eV_per_atom": -0.64, "energy_above_hull_meV_per_atom": 0, "cohesive_energy_eV_per_atom": 4.77, "band_gap_eV": 0.0, "states_at_fermi_level_per_eV_per_atom": 0.49, "unenhanced_sommerfeld_coefficient_mJ_per_K2_per_mol_of_atoms": 1.16, "density_g_per_cm3": 11.11, "volume_Å3_per_atom": 13.72, "magnetic_order": "antiferromagnetic", "kind_of_order_is_decided_in_this_method": true, "net_moment_μB_per_formula_unit": 0.0, "formation_energy_with_spin_orbit_eV_per_atom": -0.633, "band_gap_with_spin_orbit_eV": 0.0, "states_at_fermi_level_with_spin_orbit_per_eV_per_atom": 0.49, "dimensions_of_bonding": 3, "is_polar": false, "nearest_neighbours_Å": {"Co–Zn": 2.61, "Pt–Zn": 2.61, "Ti–Ni": 2.61, "Ti–Pt": 2.61}, "neighbours": {"Ti": "2 Ni at 2.61 Å, 4 Pt at 2.61 Å, 2 Co at 2.61 Å and 6 Zn (4 at 3.01 and 2 at 3.02 Å)", "Co": "4 Zn at 2.61 Å, 4 Ti at 2.61 Å and 6 Pt (4 at 3.01 and 2 at 3.02 Å)", "Ni": "4 Ti at 2.61 Å, 4 Zn at 2.61 Å and 6 Pt (4 at 3.01 and 2 at 3.02 Å)", "Pt1": "4 Zn at 2.61 Å, 4 Ti at 2.61 Å, 4 Co at 3.01 Å and 2 Ni at 3.02 Å", "Pt2": "4 Ti at 2.61 Å, 4 Zn at 2.61 Å, 4 Ni at 3.01 Å and 2 Co at 3.02 Å", "Zn": "2 Co at 2.61 Å, 4 Pt at 2.61 Å, 2 Ni at 2.61 Å and 6 Ti (4 at 3.01 and 2 at 3.02 Å)"}, "lowest_mixture_of_other_formulas": [{"formula": "TiPt2Zn", "space_group": "I4/mmm", "share_of_atoms": 0.375, "formation_energy_eV_per_atom": -0.906, "structure_is_from": "our own calculations"}, {"formula": "Ti3Co4Zn", "space_group": "R-3m", "share_of_atoms": 0.25, "formation_energy_eV_per_atom": -0.363, "structure_is_from": "Alexandria"}, {"formula": "TiNiPtZn", "space_group": "I-4m2", "share_of_atoms": 0.25, "formation_energy_eV_per_atom": -0.673, "structure_is_from": "Alexandria"}, {"formula": "NiZn", "space_group": "P4/mmm", "share_of_atoms": 0.125, "formation_energy_eV_per_atom": -0.254, "structure_is_from": "the Materials Project"}], "energy_above_that_mixture_meV_per_atom": -9}, "notes_on_the_results": {"notes": ["The formation energy is relative to ω-Ti (lower in r²SCAN than its usual form), ferromagnetic fcc Co (lower in r²SCAN than its usual form), ferromagnetic fcc Ni, fcc Pt and hcp Zn."]}, "run_times": {"relaxation_and_ground_state": ["The learned potential PET-OMat, first guess at the structure, which DFT may not use (8 atoms): 10 s on 4 vCPUs (AMD EPYC).", "r²SCAN single point, 10 runs: from 13 s (8 atoms, 392 k-points, light settings) to 49 s (16 atoms, 200 k-points, spin-polarised, light settings) on 4 vCPUs (AMD EPYC), summing to 5.0 min.", "r²SCAN single point, 3 runs (16 atoms, spin-polarised): from 18 s (250 k-points, light settings) to 30 s (384 k-points) on 16 vCPUs (AMD EPYC), summing to 75 s.", "r²SCAN relaxation, 3 runs (spin-polarised): from 18 s (8 atoms, 360 k-points, 5 steps) to 44 s (16 atoms, 384 k-points, 4 steps) on 16 vCPUs (AMD EPYC), summing to 82 s.", "r²SCAN single point with band energies (16 atoms, 384 k-points, bands at 113 k-points, spin-polarised): 49 s on 16 vCPUs (AMD EPYC).", "r²SCAN single point with density of states (16 atoms, 5×5×5 k-mesh, 10×10×10 k-mesh for the density of states, spin-polarised): 44 s on 16 vCPUs (AMD EPYC).", "r²SCAN+SOC single point with density of states (16 atoms, 5×5×5 k-mesh, 10×10×10 k-mesh for the density of states): 80 s on 16 vCPUs (AMD EPYC).", "Together these used 1.8 vCPU-hours."]}}